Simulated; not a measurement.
{"material": "amorphous Sn₁₀Te₇₀Se₂₀", "family": "selector and phase-change alloys", "design": {"base": "Te", "second": "Sn", "second_percent": 10, "third": "Se", "third_percent": 20, "fourth": null, "fourth_percent": 0}, "nominal_atomic_percent": {"Se": 20.0, "Sn": 10.0, "Te": 70.0}, "method": "One cell of this glass, which learned potentials quenched from the melt and DFT then relaxed. One cell's values scatter about the glass's. The melts were cooled under a load, which was chosen to bring six trial glasses near their measured densities. So fast a quench leaves more disorder than a real glass has, and the composition may really crystallise or unmix. VASP then calculated the cells in r²SCAN+rVV10 at one k-point, without spin. A cell counts as relaxed if no force is over 0.15 eV/Å. A learned potential proposes how the ions follow a strain or a field, and directions in which it slides are pinned. That can leave one cell's modulus a fifth too high. The moduli are Voigt's averages, an upper bound. Neighbours are counted within 0.4 Å of the sum of their covalent radii but not across four-membered rings, and their means are over the atoms. The mean bond length averages each kind of bond's median. The formation energy is from the elements' crystals and molecules, whose runs had their own cutoff and k-meshes, with no correction. The electrons' responses are plain r²SCAN's. The spectrum is of independent electrons on a finer mesh, with the empty bands raised by HSE06's shift. Tauc's line is fitted where α is 100,000 to 400,000 per cm. The index is at 1550 nm, from that spectrum alone. The index leaves out the defects' absorption, below the Tauc gap or under 0.25 eV in r²SCAN. A nearly gapless cell's index can be a fifth from the others'.", "check_against_measurements": {"summary": "Against measurements on chalcogenide films and glasses, this method's mean error, and its root-mean-square error in a change, were: density 3% low and 4% (32 cases, and 1 with no value); Young's modulus 14% low and 20% (32 cases); index 7% high and 11% (18 cases); dielectric constant κ 4% high and 24% (8 cases, and 2 with no value); Tauc gap 22% low and 29% (27 cases). Over amorphous materials of all sorts, they were 1% high and 2% for 50 bond lengths, and 1% high and 13% for 53 coordination numbers. Between like materials the Tauc gap did no better than predicting no change. There were too few cases to judge dielectric constant κ. No formation energy or thermal conductivity was compared.", "properties": {"density": {"bar": "met", "least_change_taken_as_resolved": "10%"}, "Young's modulus": {"bar": "missed, with an error in a change of 20%, against a bar of 13% and 44% for predicting no change", "least_change_taken_as_resolved": "22%"}, "refractive index": {"bar": "missed, with an error in a change of 11%, against a bar of 3.5% and 22% for predicting no change", "least_change_taken_as_resolved": "13%"}, "mean bond length": {"bar": "missed, with an error in a change of 2.7% among films, against a bar of 2% and 22% for predicting no change", "least_change_taken_as_resolved": "4%"}, "mean coordination number": {"bar": "missed, with an error in a change of 13% (15% among films), against a bar of 10% and 69% for predicting no change", "least_change_taken_as_resolved": "17%"}}, "failed": {"Tauc gap, between like materials": "an error in a change of 29%, against a bar of 9% and 24% for predicting no change"}}, "atoms_in_the_cell": {"Se": 20, "Sn": 10, "Te": 70}, "density_g_per_cm3": 5.575, "youngs_modulus_gpa": 17.068, "mean_coordination": 2.56, "mean_bond_length_angstrom": 2.811, "formation_energy_ev_per_atom": 0.031, "refractive_index": 4.961, "tauc_gap_ev": 0.501, "bulk_modulus_gpa": 15.043, "shear_modulus_gpa": 6.51, "hse06_gap_between_levels_at_gamma_ev": 0.591, "failures": ["It gave no response to a field. Its Born charges missed their sum rule by over 0.1 e an atom, as a stalled run's can, and it is left out."], "structure_from_the_learned_potential": {"cubic_cell_side_angstrom": 15.082, "positions_angstrom": {"Se": [[7.583, 0.28, 10.944], [4.577, 2.789, 12.193], [12.33, 10.107, 3.423], [0.946, 14.558, 3.217], [0.413, 11.819, 5.525], [3.03, 8.54, 5.673], [4.171, 13.78, 12.397], [7.156, 1.252, 14.886], [10.642, 10.657, 0.268], [11.465, 0.242, 10.297], [14.298, 5.613, 4.802], [0.964, 3.437, 9.904], [8.123, 7.561, 7.503], [4.457, 13.463, 4.307], [2.311, 7.489, 9.624], [13.841, 2.607, 12.293], [1.926, 5.241, 2.994], [5.552, 10.203, 8.323], [3.052, 2.2, 5.472], [0.084, 14.176, 13.295]], "Sn": [[13.936, 12.278, 3.513], [5.824, 0.581, 12.797], [3.146, 9.448, 8.084], [12.078, 2.917, 10.263], [0.651, 9.342, 4.985], [1.92, 2.574, 3.134], [5.672, 14.871, 2.346], [14.947, 7.977, 10.955], [2.383, 14.682, 5.716], [1.525, 5.426, 7.878]], "Te": [[10.371, 7.526, 8.494], [7.688, 8.465, 11.612], [7.48, 6.143, 2.283], [8.419, 4.283, 4.554], [6.541, 7.993, 0.201], [1.717, 11.628, 9.008], [10.165, 5.075, 14.129], [8.139, 4.394, 10.536], [9.921, 3.784, 8.283], [5.013, 5.507, 5.599], [8.521, 11.676, 9.458], [5.881, 9.451, 4.191], [4.466, 4.737, 8.159], [10.35, 14.071, 2.277], [11.611, 14.707, 7.854], [7.88, 0.316, 4.042], [12.01, 9.113, 12.128], [5.677, 4.808, 13.544], [6.224, 12.634, 0.715], [11.684, 2.522, 6.209], [1.916, 0.405, 14.491], [2.659, 12.207, 2.747], [10.15, 6.587, 11.28], [6.446, 2.127, 9.44], [13.304, 5.411, 13.643], [6.228, 6.971, 9.702], [8.316, 1.192, 7.537], [14.202, 8.102, 6.949], [8.373, 10.735, 13.864], [5.494, 10.166, 12.41], [8.995, 11.291, 5.522], [8.289, 10.278, 3.027], [4.408, 14.593, 8.165], [13.621, 5.534, 9.299], [11.789, 5.242, 5.166], [11.875, 12.872, 0.192], [12.151, 14.184, 4.503], [11.343, 4.993, 2.175], [0.382, 2.645, 0.203], [2.098, 7.22, 14.593], [4.117, 1.95, 1.342], [14.093, 2.776, 7.95], [12.108, 1.109, 13.469], [13.22, 1.393, 1.231], [5.845, 2.991, 4.851], [4.554, 9.046, 1.801], [14.382, 5.264, 2.148], [5.106, 12.015, 10.284], [14.359, 10.283, 8.889], [9.051, 12.803, 12.09], [2.255, 1.14, 10.254], [9.257, 14.694, 14.6], [11.493, 9.993, 5.798], [0.202, 11.176, 1.173], [12.777, 7.987, 14.568], [13.819, 11.347, 12.387], [9.788, 7.587, 2.608], [4.243, 6.361, 11.679], [1.085, 9.983, 12.837], [0.976, 5.565, 12.688], [14.475, 14.871, 7.434], [6.779, 13.856, 7.047], [9.483, 2.342, 2.85], [3.616, 5.096, 0.658], [3.579, 12.685, 0.057], [0.088, 14.607, 10.618], [0.54, 8.654, 2.251], [9.853, 2.833, 12.519], [10.891, 10.36, 9.151], [14.456, 1.586, 3.968]]}}, "structure_relaxed_by_dft": {"cubic_cell_side_angstrom": 15.161, "positions_angstrom": {"Se": [[7.482, 0.148, 11.457], [4.485, 2.763, 12.41], [12.381, 10.39, 3.364], [1.185, 14.47, 3.048], [0.483, 11.807, 5.441], [2.873, 8.35, 5.676], [3.84, 13.851, 12.184], [7.338, 1.725, 0.001], [10.795, 10.724, 0.382], [11.614, 0.156, 10.296], [14.361, 5.468, 5.386], [0.896, 3.451, 9.974], [8.209, 7.406, 7.418], [4.739, 13.536, 4.006], [2.113, 7.455, 9.641], [13.898, 2.663, 12.278], [2.354, 5.246, 3.391], [5.551, 9.457, 8.668], [3.291, 2.029, 5.469], [15.121, 14.424, 13.358]], "Sn": [[14.161, 12.356, 3.397], [5.668, 0.518, 13.316], [3.095, 9.263, 8.082], [12.045, 2.907, 10.285], [0.556, 9.302, 4.947], [1.991, 2.572, 3.198], [5.773, 0.012, 2.166], [14.794, 8.035, 10.881], [2.631, 14.539, 5.467], [1.509, 5.344, 7.889]], "Te": [[10.449, 7.464, 8.489], [7.832, 8.504, 11.805], [7.589, 6.364, 2.335], [8.591, 4.38, 4.784], [6.733, 8.01, 0.256], [1.875, 11.702, 8.564], [10.069, 4.996, 14.004], [8.042, 4.43, 10.513], [9.824, 3.517, 8.285], [5.07, 5.453, 5.664], [8.68, 11.751, 9.656], [5.899, 9.615, 4.271], [4.384, 4.76, 8.233], [10.547, 14.421, 1.899], [11.841, 14.674, 7.871], [7.958, 0.332, 3.957], [11.962, 9.234, 12.202], [5.57, 4.874, 13.547], [6.21, 13.261, 0.013], [11.688, 2.257, 6.347], [1.802, 0.533, 14.642], [2.743, 12.241, 2.439], [10.13, 6.368, 11.347], [6.368, 1.819, 9.819], [13.299, 5.543, 13.699], [6.418, 7.027, 9.618], [8.058, 0.869, 7.789], [14.138, 8.202, 6.999], [8.53, 10.688, 14.014], [5.634, 10.12, 12.774], [9.381, 12.141, 5.448], [8.165, 10.994, 3.286], [4.215, 13.951, 8.395], [13.508, 5.391, 9.061], [11.597, 5.071, 5.255], [11.996, 12.908, 15.158], [12.41, 14.39, 4.274], [11.643, 5.705, 2.485], [0.362, 2.93, 0.206], [2.032, 7.339, 14.675], [4.111, 2.101, 1.305], [14.164, 2.648, 8.026], [12.243, 1.189, 13.509], [13.385, 1.62, 1.296], [5.906, 2.926, 5.02], [4.848, 9.556, 1.778], [14.965, 5.634, 2.875], [5.194, 12.196, 10.77], [14.437, 10.359, 8.811], [9.629, 12.511, 12.115], [2.253, 1.2, 10.276], [8.896, 14.927, 14.676], [11.585, 10.435, 5.775], [0.317, 11.344, 1.06], [12.644, 8.051, 14.654], [13.739, 11.391, 12.475], [9.875, 7.837, 2.906], [4.191, 6.362, 11.612], [0.963, 9.956, 12.67], [0.891, 5.703, 12.774], [14.625, 14.812, 7.374], [6.673, 13.494, 7.259], [9.466, 2.418, 2.996], [3.631, 5.288, 0.694], [3.38, 12.816, 14.772], [0.165, 14.686, 10.686], [0.294, 8.637, 2.187], [9.931, 2.655, 12.571], [10.94, 10.242, 8.986], [14.537, 1.298, 3.998]]}}, "run_times": ["melt and quench on a learned NEP in LAMMPS, and an anneal on PET-MAD-S 1.6, 6 runs (100 atoms): 860 to 956 s each on 4 vCPUs (AMD EPYC).", "r²SCAN+rVV10 relaxation in VASP, 6 runs (100 atoms): 1,383 to 3,177 s each on 16 vCPUs (AMD EPYC, Intel Xeon).", "r²SCAN response to a field in VASP, with no result, 2 runs: 87 to 9,646 s each on 16 vCPUs (AMD EPYC, Intel Xeon).", "r²SCAN+rVV10 elastic constants in VASP, 6 runs (100 atoms): 989 to 2,706 s each on 16 vCPUs (AMD EPYC, Intel Xeon).", "HSE06 levels in VASP, 4 runs (100 atoms): 218 to 269 s each on 16 vCPUs (AMD EPYC).", "r²SCAN optical spectrum in VASP, 4 runs (100 atoms): 493 to 1,011 s each on 16 vCPUs (AMD EPYC, Intel Xeon).", "r²SCAN response to a field in VASP, 2 runs (100 atoms): 4,879 to 8,504 s each on 16 vCPUs (AMD EPYC).", "r²SCAN+rVV10 force constants in VASP (100 atoms): 786 s on 16 vCPUs (Intel Xeon)."]}